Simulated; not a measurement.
{"formula": "CdRuF6", "space_group": "R-3", "property": "orbital make-up of the electronic states", "method": {"name": "r²SCAN, with Löwdin's projections of the states", "program": "our DFT code", "known_error": "In our tests on 61 crystals, our DFT code and VASP agreed within 0.05 eV on a centre and 1 point on a share nine times in ten, but another choice of orbitals often changes a share by 10 to 60% of itself, and typically moves a centre by 0.1 eV, or by 0.3 for an early metal's d and 0.7 for a metal's p."}, "notes": ["Our DFT code projects the states on free atoms' orbitals, made orthogonal by Löwdin's method, and our own script averages over energy, so counts and shares are approximate.", "A shell's centre is the mean energy of the middle 80% of its filled states, over all its element's atoms, and its marks are the means around their 10% and 90% points. Its count includes its share of the bonds, so a formally empty shell has one too.", "What a shell has below the lowest energy that is counted, as in the 2s bands of N, O and F, is left out, so its count can be short.", "In our tests against measurement (in arXiv:1505.05245 and arXiv:2007.11150), r²SCAN put the d states of Zn and Cd 1.6 to 3.2 eV too high.", "Energies are from the valence-band top, and states are counted down to −12 eV, or −17 for Cd 4d. A shell may have gaps between its marks, so its centre is a mean and needn't be a level. Weight in a distant band can pull a mark far out, and the centre too.", "The shares of the highest filled and the lowest empty state are means over any states that are degenerate with them. Those within 0.3 eV can differ, since a flatter band nearby can outweigh that state.", "The rest of the states lies in shells that aren't named, such as most elements' outer s, or in no orbital, as between the atoms. Most metals' empty p shells aren't projected on, so their neighbours' counts and shares take in part of that weight.", "The remaining notes are on the crystal's structure and ground state.", "r²SCAN can choose the wrong magnetic order, or give one to a crystal that really has none."], "caution": "The crystal's structure or ground state is in some doubt; see the notes after the results.", "values": {"filled_shells": {"Cd 4d": {"electrons_per_atom": 9.9, "centre_eV": -7.47, "lower_mark_eV": -8.4, "upper_mark_eV": -4.9}, "Ru 4d": {"electrons_per_atom": 5.5, "centre_eV": -4.07, "lower_mark_eV": -7.6, "upper_mark_eV": -0.4}, "F 2p": {"electrons_per_atom": 5.6, "centre_eV": -4.92, "lower_mark_eV": -7.3, "upper_mark_eV": -3.4}}, "shares_within_0.3_eV_of_the_valence_band_top_percent": {"Ru 4d": 71, "F 2p": 26, "the rest": 3}, "shares_within_0.3_eV_of_the_conduction_band_bottom_percent": {"Ru 4d": 75, "F 2p": 22, "the rest": 2}, "shares_of_the_highest_filled_state_percent": {"Ru 4d": 69, "F 2p": 28, "Cd 4d": 1, "the rest": 2}, "shares_of_the_lowest_empty_state_percent": {"Ru 4d": 76, "F 2p": 17, "the rest": 7}, "other_spins_edge_below_the_valence_band_top_eV": 0.72, "other_spins_edge_above_the_conduction_band_bottom_eV": 1.44, "top_and_bottom_have_opposite_spins": false}, "structure": {"cell": {"a": 5.136, "c": 14.68}, "sites": [["Cd", "3a", 0, 0, 0], ["Ru", "3b", 0, 0, 0.5], ["F", "18f", -0.0024, 0.3009, 0.5776]], "relaxed_in": "r²SCAN", "starting_structure": "a calculated one, made by putting other elements into a structure from the Materials Project or the Crystallography Open Database and relaxing it with the learned potential PET-OMat"}, "ground_state": {"method": "r²SCAN", "program": "our DFT code", "energy_above_hull_meV_per_atom": 0, "magnetic_order": "ferromagnetic", "kind_of_order_is_decided_in_this_method": false}, "notes_on_the_results": {"notes": ["The remaining notes are on the crystal's structure and ground state.", "The magnetic order is undecided, since the lowest states are too close to rank with confidence.", "A distortion to a lower symmetry strains the crystal by up to 1.1% and shifts atoms by up to 0.03 Å, which is averaged out in the structure that is given.", "Without a U, the gap in r²SCAN of a compound with moments on an open d shell can be several times too narrow.", "The ground state leaves out spin–orbit coupling, which is strong on Ru, and can change or remove the moments, and with them the order and any gap."]}, "run_times": {"this_property": ["Our DFT code, r²SCAN single point with density of states (8 atoms, 294 k-points, 2,028-point k-mesh for the density of states, spin-polarised): 46 s on 16 vCPUs (AMD EPYC)."]}}